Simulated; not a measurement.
{"material": "amorphous Nb₆₅La₁₈Bi₁₂Si₅ oxide", "nominal_atomic_percent": {"Bi": 3.78, "La": 5.67, "Nb": 20.47, "O": 68.5, "Si": 1.57}, "how_its_cells_were_made": "The learned potential PET-MAD-S 1.6 cooled 6 melts of about 100 atoms (starting temperature 3500 to 4100 K) at 78 to 90 K/ps, with its pressure corrected to DFT's, to 45% of their starting temperature, and then to 300 K in a few ps. VASP, in r²SCAN+rVV10 without spin, then relaxed each glass's atoms and volume at 0 K. Springs kept the hot anions from pairing. So fast a quench leaves more disorder than a real glass has, and the composition may really crystallise or unmix.", "cell": "Number 4 of 6. One cell's values scatter about the glass's.", "atoms_in_the_cell": {"Bi": 4, "La": 6, "Nb": 20, "O": 67, "Si": 1}, "structure": {"method": "A learned potential's quench, last relaxed in r²SCAN+rVV10 by our DFT code.", "cubic_cell_side_angstrom": 11.341, "positions_angstrom": {"Bi": [[8.52, 3.6, 4.64], [5.38, 6.62, 10.3], [0.15, 8.19, 6.19], [8.45, 0.12, 6.25]], "La": [[9.86, 9.64, 9.19], [3.93, 0.88, 6.63], [4.75, 4.99, 4.58], [7.9, 1.49, 1.0], [1.16, 3.95, 6.56], [1.55, 3.53, 10.3]], "Nb": [[10.21, 6.89, 3.24], [6.2, 9.45, 7.94], [6.23, 10.88, 3.61], [2.04, 11.12, 10.46], [4.58, 3.75, 0.79], [10.44, 3.96, 1.79], [10.63, 0.88, 3.24], [0.61, 0.57, 7.74], [3.13, 8.77, 0.9], [3.33, 7.42, 7.19], [1.59, 7.36, 9.88], [6.72, 1.04, 9.14], [9.42, 2.71, 8.25], [7.55, 5.52, 1.77], [4.61, 3.99, 8.13], [7.53, 7.72, 5.04], [8.28, 8.79, 1.29], [2.17, 3.37, 2.84], [2.61, 10.98, 3.38], [9.55, 5.78, 7.34]], "O": [[2.71, 1.48, 3.28], [5.75, 5.31, 1.11], [2.33, 7.14, 0.35], [6.53, 0.32, 10.73], [9.63, 0.11, 1.96], [9.64, 7.71, 4.89], [2.33, 10.66, 1.04], [0.26, 0.01, 9.87], [9.79, 5.85, 1.58], [0.04, 2.53, 8.53], [7.85, 1.98, 7.2], [7.45, 9.45, 4.34], [2.77, 1.38, 10.48], [9.91, 0.77, 7.83], [0.87, 4.68, 2.17], [6.99, 4.66, 3.41], [9.86, 7.6, 7.85], [3.58, 7.09, 9.11], [8.29, 4.01, 1.01], [2.94, 10.72, 5.13], [3.56, 5.62, 6.78], [8.32, 2.07, 9.76], [2.55, 8.82, 2.88], [2.32, 11.29, 8.33], [0.71, 7.15, 3.68], [1.36, 1.5, 6.34], [11.27, 10.24, 7.14], [9.34, 2.63, 2.8], [6.27, 8.47, 9.43], [9.92, 3.73, 6.6], [7.46, 8.61, 6.81], [5.45, 2.45, 8.89], [4.84, 8.42, 0.76], [7.73, 10.74, 8.39], [6.96, 1.14, 3.19], [11.3, 5.95, 6.54], [1.62, 7.96, 7.89], [4.52, 10.69, 2.88], [9.97, 8.46, 2.15], [2.82, 9.31, 10.32], [9.82, 1.15, 4.91], [9.98, 4.98, 3.91], [0.15, 8.38, 10.26], [4.16, 3.74, 2.74], [2.77, 3.43, 8.21], [5.72, 2.43, 0.64], [2.68, 3.21, 0.93], [5.85, 7.09, 4.95], [5.93, 11.3, 5.47], [0.99, 5.69, 9.5], [0.65, 10.94, 3.5], [8.74, 9.68, 11.15], [2.5, 7.79, 5.4], [3.31, 6.32, 3.33], [8.04, 7.02, 3.12], [9.2, 4.63, 8.81], [4.87, 3.28, 6.41], [7.08, 10.03, 1.95], [10.79, 3.22, 0.2], [8.15, 5.88, 6.13], [0.42, 2.34, 2.67], [5.77, 5.42, 8.46], [4.11, 4.45, 10.38], [5.31, 11.19, 8.22], [2.33, 3.97, 4.6], [7.54, 7.17, 0.58], [4.64, 8.74, 7.05]], "Si": [[2.33, 7.45, 3.79]]}}, "density": {"method": "The volume that VASP's r²SCAN+rVV10 gave after the learned potential's quench.", "known_error": "It was 4% from the measured density (root mean square) in 45 oxide glasses and dense films.", "g_per_cm3": 5.27}, "thermal_conductivity": {"method": "Calculated by the harmonic theory of Allen and Feldman, in r²SCAN+rVV10 without spin, by our plane-wave PAW DFT code. That relaxed the cell's atoms again at its volume, to 0.003 eV/Å, and found its force constants by perturbation theory, at 500 eV and Γ. They were interpolated to 4×4×4 wavevectors, with the long-ranged forces of the Born charges. A mode's diffusivity sums its couplings to the others by the heat flux, and we gave that sum's delta function a Gaussian's standard deviation of 1 meV, which is four spacings of the lower half of the modes. The modes have Bose–Einstein statistics, and the structure is frozen at every temperature. Anharmonicity, the long free paths of sound waves, any electrons' heat and a film's interfaces are left out.", "known_error": "It usually reads low, and it failed its check on films. For about 55 bulk oxide glasses at room temperature, it gave a median 0.8 of the measured value, and 0.65 to 1.1 for eight in ten. About a quarter of those were measured as diffusivities, which we multiplied by our own heat capacities. For 19 oxide and nitride films the median was 0.8 too, but that range was 0.5 to 1.6, and it predicted the changes between one laboratory's films no better than assuming none. In–Zn and In–Ga–Zn oxides read 0.45 to 0.75, and no oxide of Hf or Zr could be checked. Other temperatures are nearly unchecked, and the cold values can be much lower still, as Si₃N₄'s was at 100 K.", "cautions": ["Some of these results are doubtful; see the notes after them."], "at_300_k_w_per_m_k": 0.639, "along_x_y_and_z_at_300_k_w_per_m_k": [0.657, 0.671, 0.589], "by_temperature_w_per_m_k": {"100 K": 0.346, "150 K": 0.456, "200 K": 0.536, "250 K": 0.595, "300 K": 0.639, "400 K": 0.696, "500 K": 0.729, "600 K": 0.749}, "notes_on_the_results": {"cautions": ["In this cell, some interpolated modes away from Γ are imaginary, and are left out."]}}, "dielectric_response": {"method": "Perturbation theory in r²SCAN+rVV10 by our DFT code, on a shifted 2×2×2 mesh, with the ions' part from the harmonic modes at Γ. One soft mode can dominate that part in a cell.", "known_error": "These weren't themselves checked against measurements. In 356 oxide cells both constants were a median 2% above those of a method in VASP, whose static constant erred by about 25% against measured oxides. That one was 1.6 to 1.8 times too high for five of nine films with much La or Zr, and only 0.4 to 0.6 of the four highest measured constants, those of Nb₂O₅, SrTa₂O₆, LaLuO₃ and a bismuth borate.", "electronic_dielectric_constant": 4.36, "static_dielectric_constant": 23.4, "mean_born_charges_e": {"Bi": 4.52, "La": 4.64, "Nb": 5.58, "O": -2.41, "Si": 4.1}}, "run_times": ["r²SCAN+rVV10 relaxation, perturbation theory with a field and Allen–Feldman sums in our DFT code (98 atoms): 625 s on 16 vCPUs (AMD EPYC)."]}